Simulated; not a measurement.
{"formula": "Na5WO4N", "space_group": "Cmc2_1", "property": "surface energy and band edges", "of": {"face": "(0 0 1)", "terminations": ["half a plane of Na, with Na at 0.21 Å beneath it as cut", "half a plane of Na, with 2 O at 1.41 Å beneath it as cut"]}, "method": {"name": "r²SCAN on a slab", "program": "dft"}, "notes": ["The cut leaves half of one plane on each side, and a face that ends in a whole plane can have very different values.", "The cut breaks 21.3 Na–O (2.24 to 2.50 Å) and 3.5 Na–N (2.95 Å) bonds per nm², for the two new faces together.", "The slab's two sides differ, so its energy and stress are their means, and any pair of numbers is in the order of the terminations.", "The slab is bare and stoichiometric. A learned potential (PET-OMat) chose its cut.", "The values leave out spin–orbit coupling.", "The remaining notes are on the crystal's structure and ground state.", "In a wide-gap oxide of Ti, V, Nb, Ta, Mo or W, the gap in r²SCAN is typically 0 to 15% below the measured edge of absorption, by our tests."], "caution": "Some of these results are doubtful; see the notes after them.", "values": {"mean_surface_energy_J_per_m2": null, "ionisation_energy_eV": null, "electron_affinity_eV": null}, "structure": {"cell": {"a": 9.808, "b": 5.758, "c": 10.557}, "sites": [["Na", "4a", 0, 0.0878, 0], ["Na", "8b", 0.1848, 0.1511, 0.2308], ["Na", "8b", 0.1919, 0.4816, 0.4799], ["W", "4a", 0, 0.2906, 0.7156], ["O", "8b", 0.1354, 0.2221, 0.8459], ["O", "8b", 0.1366, 0.1691, 0.6012], ["N", "4a", 0, 0.4057, 0.1859]], "relaxed_in": "r²SCAN", "starting_structure": "a calculated one from the Materials Project", "slab": {"atoms": 44, "thickness_A": 21.1, "surface_cell": {"a": 5.69, "b": 5.69, "gamma": 119.2}}}, "ground_state": {"method": "r²SCAN", "program": "dft", "energy_above_hull_meV_per_atom": 0, "magnetic_order": "none"}, "notes_on_the_results": {"notes": ["Those differ slightly, which adds to the error of any difference between the runs, and can by itself fail a check.", "As cut, the slab has an electric field inside, from a polar cut or from charge that passes between its sides, and it wasn't relaxed. Another termination of this face needn't have one. Such a field tilts a slab's levels, and makes its energy depend on its thickness. So its figures are unreliable, and none is given as a value."], "on_the_method": {"known_error": "None applies, since it gives no value."}}, "run_times": {"this_property": ["The learned potential PET-OMat, first guess at the structure, which DFT may not use (22 atoms): 8 s on 4 vCPUs (Intel Xeon).", "The learned potential PET-OMat, screening and relaxations of candidate slabs, 4 runs (at most 128 atoms): from 99 s (1 face) to 9.1 min (13 faces) on 16 vCPUs, summing to 16 min.", "r²SCAN relaxation in a fixed cell, 6 runs (6 k-points, cell with vacuum): from 34 s (66 atoms, 6 steps) to 74 s (110 atoms, 5 steps) on 16 vCPUs, summing to 5.0 min.", "r²SCAN single point, 15 runs: from 16 s (66 atoms, 6 k-points, cell with vacuum) to 8.6 min (110 atoms, 50 k-points, cell with vacuum) on 16 vCPUs, summing to 27 min.", "r²SCAN single point, 4 runs (22 atoms): from 10 s to 22 s (both of those: 48 k-points) on 4 vCPUs (AMD EPYC), summing to 67 s.", "r²SCAN single point with band energies, 3 runs (110 atoms, 8 k-points, bands at 18 k-points, cell with vacuum): 1.8 to 2.0 min each on 16 vCPUs (AMD EPYC), summing to 5.6 min.", "r²SCAN single point with band energies, 2 runs (22 atoms, bands at 1 k-point): 9 s (24 k-points) and 12 s (32 k-points) on 4 vCPUs (AMD EPYC).", "HSE06 single point with band energies (22 atoms, 24 k-points, bands at 2 k-points): 25 s on 16 vCPUs (AMD EPYC).", "HSE06 single point, 3 runs (66 atoms, 6 k-points, cell with vacuum): 1.8 to 2.1 min each on 16 vCPUs (AMD EPYC), summing to 5.9 min.", "r²SCAN single point, 2 runs (44 atoms, cell with vacuum): 55 s (16 k-points) and 3.6 min (100 k-points) on 16 vCPUs (AMD EPYC).", "Together these used 17 vCPU-hours.", "These runs were for 6 cuts of its faces together."]}}